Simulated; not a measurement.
{"formula": "In2S3", "space_group": "R-3c", "property": "point defect", "of": {"defect": "Zr on In's site"}, "method": {"name": "DD-RSH-CAM supercell at one k-point, with the atoms held where r²SCAN left them after a search in PBEsol, and corrected for its size", "program": "VASP 6.6.1, with our DFT code for the band gap and the permittivities, and pydefect 0.10.1 for the correction", "known_error": "Seventeen donors' levels were 0.19 eV from measured ones on average, but the six deeper than 0.1 eV were 0.4 off and the worst 1.7."}, "notes": ["Charges from +1 to −1 were calculated, in a supercell of 50 atoms whose images lie 9.6 Å apart. There, at one mean-value k-point, away from Γ, VASP relaxed eight defect structures with PBEsol, and then, with r²SCAN, the best at each charge that the defect held. A relaxation stops, often at its first step in the second functional, once it is predicted to gain under 4 meV more in the first or 8 meV in the second, and that gain is counted. One that runs out of steps may have up to 50 meV left. The size correction (after Kumagai and Oba) uses a static permittivity of 17 to 22 by axis.", "Only the nearest neighbours are listed, so longer bonds may be left out.", "A shallow level's depth isn't the hybrid's own, since the model takes its mass and permittivity from the study in r²SCAN.", "The remaining notes are on the crystal's structure and ground state.", "The measured crystal that matches it was made under high pressure, and may be only metastable at normal pressure.", "A real form can lie above another if it is made at high pressure or temperature. DFT can also misrank two forms, as r²SCAN puts rutile above anatase, and hcp Co above bcc."], "caution": "Some of these results are doubtful; see the notes after them.", "structure": {"cell": {"a": 6.6, "c": 17.729}, "sites": [["In", "12c", 0, 0, 0.1456], ["S", "18e", 0.2996, 0, 0.25]], "relaxed_in": "r²SCAN", "starting_structure": "a measured one from the Crystallography Open Database"}, "values": {"host_band_gap_eV": 1.57, "stable_charges": [1, 0], "further_charges_may_be_stable": true, "transition_levels": [{"charges": "+1/0", "above_valence_band_eV": 1.57, "below_conduction_band_eV": 0.0, "kind": "shallow donor"}]}, "ground_state": {"method": "r²SCAN", "program": "our DFT code", "energy_above_hull_meV_per_atom": 21, "magnetic_order": "none"}, "notes_on_the_results": {"notes": ["VASP then ran DD-RSH-CAM on two of the defect's structures and on the perfect cell, with the atoms held. Those are the states that were stable in r²SCAN or might become so, and the hybrid hasn't tested any other charge. The valence-band top is the perfect cell's highest level, moved by r²SCAN's step from its k-point to the true top, and the gap of 1.6 eV is DD-RSH-CAM's by our DFT code. DD-RSH-CAM's share of exact exchange falls from 100% at short range to 13% at long range, which is the inverse of the crystal's electronic permittivity, and is half way between at 0.4 Å.", "As the Fermi level rises through the gap, the defect's charge goes from +1 to 0. (+1/0) is shallow: no deeper state of its electron was found, and a hydrogen-like model with a calculated band mass of 0.12 free-electron masses binds it by under 0.01 eV. No negative state was found to be stable in the gap.", "Counting from the valence-band top, the study from r²SCAN's energies, in HSE06's gap of 1.4 eV, has (+1/0) shallow, under 0.01 eV from the conduction-band bottom by a hydrogen-like model.", "At a charge of +1, it has 6 S at 2.52 to 2.67 Å, where In had 6 S at 2.57 to 2.71 Å.", "Where Zr has a partly filled d or f shell, its levels are less sure, since its structures and spins are r²SCAN's, and a hybrid too can misplace such a shell. At a charge of −1 the extra electrons spread widely from each of the search's usual starting structures that settled in PBEsol, whose conduction band lies too low. So four distorted starting structures were relaxed again at a k-point where that band lies 0.32 eV higher. None gave a settled structure with those electrons localised in the gap. A DX centre isn't ruled out.", "The remaining notes are on the crystal's structure and ground state.", "The crystal lies 21 meV per atom above another structure of this formula, a measured one (COD 4000813) in space group I4_1/amd.", "At its size, the gap in r²SCAN is typically 20 to 40% too narrow, by our tests, and can be under half the real one."]}, "run_times": {"this_property": ["Our DFT code, r²SCAN DFPT permittivity and Born charges with their ground state (10 atoms, 100 k-points, 8×8×8 k-mesh for the density and further k-points of its own for the field's response): 31 s on 16 vCPUs (AMD EPYC).", "Our DFT code, RPA@r²SCAN dielectric matrix at one q-point with its ground state (10 atoms, 4 k-points, 930 empty bands, 150 eV screening cutoff): 15 s on 16 vCPUs (AMD EPYC).", "Our DFT code, DD-RSH-CAM single point (10 atoms, 4×4×4 k-mesh): 32 s on 16 vCPUs (AMD EPYC).", "Our DFT code, DD-RSH-CAM's screened stand-in single point with band energies (10 atoms, 4×4×4 k-mesh, bands at 2 k-points): 51 s on 16 vCPUs (AMD EPYC).", "Our DFT code, r²SCAN single point (10 atoms, 50 k-points): 3 s on 4 vCPUs (AMD EPYC 9R45).", "Our DFT code, HSE06 single point with band energies (10 atoms, 4×4×4 k-mesh, bands at 2 k-points): 26 s on 16 vCPUs (AMD EPYC).", "Our DFT code, r²SCAN single point with band energies (10 atoms, 108 k-points, bands at 4 k-points): 4 s on 4 vCPUs (AMD EPYC 9R45).", "Our DFT code, r²SCAN DFPT Γ-point phonons, permittivity and Born charges with their ground state (10 atoms, 100 k-points, 8×8×8 k-mesh for the density and further k-points of its own for the field's response): 2.5 min on 4 vCPUs (Intel Xeon 6975P-C).", "pydefect, finite-size charge corrections, 11 runs: 2 to 3 s each on 4 vCPUs (AMD EPYC), summing to 26 s.", "Its runs, timed or not, include those on the perfect crystal, and the semilocal search for the defect's structures."]}}